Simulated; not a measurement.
{"formula": "NbCo", "space_group": "Pnma", "property": "orbital make-up of the electronic states", "method": {"name": "r²SCAN, with Löwdin's projections of the states", "program": "our DFT code", "known_error": "In our tests on 61 crystals, our DFT code and VASP agreed within 0.05 eV on a centre and 1 point on a share nine times in ten, but another choice of orbitals often changes a share by 10 to 60% of itself, and typically moves a centre by 0.1 eV, or by 0.3 for an early metal's d and 0.7 for a metal's p."}, "notes": ["Our DFT code projects the states on free atoms' orbitals, made orthogonal by Löwdin's method, and our own script averages over energy, so counts and shares are approximate.", "A shell's centre is the mean energy of the middle 80% of its filled states, over all its element's atoms, and its marks are the means around their 10% and 90% points. Its count includes its share of the bonds, so a formally empty shell has one too.", "Energies are from the Fermi level, and states are counted down to −12 eV, or −17 for Nb 4d. A shell may have gaps between its marks, so its centre is a mean and needn't be a level. Weight in a distant band can pull a mark far out, and the centre too.", "Densities of states are of both spins, and are converged to about 5%, except beside narrow peaks and in dips. Those at the Fermi level are averaged over about 0.1 eV, so beside a steep edge they take in its tail.", "The rest of the states lies in shells that aren't named, such as most elements' outer s, or in no orbital, as between the atoms. Most metals' empty p shells aren't projected on, so their neighbours' counts and shares take in part of that weight.", "The remaining notes are on the crystal's structure and ground state.", "r²SCAN puts the magnetic metals Cr, Fe and Co too low in energy beside many of their compounds, so one that has been made can seem unstable, most of all where that element is among its competing phases.", "r²SCAN can give a metal moments that are too large, or that the real one lacks, and can choose the wrong order."], "structure": {"cell": {"a": 5.354, "b": 4.16, "c": 5.15}, "sites": [["Nb", "4c", 0.1613, 0.25, 0.1274], ["Co", "4c", 0.0637, 0.25, 0.643]], "relaxed_in": "r²SCAN", "starting_structure": "a calculated one from the Alexandria database"}, "values": {"filled_shells": {"Nb 4d": {"electrons_per_atom": 4.3, "centre_eV": -2.61, "lower_mark_eV": -4.6, "upper_mark_eV": -0.6}, "Co 3d": {"electrons_per_atom": 7.8, "centre_eV": -2.39, "lower_mark_eV": -4.0, "upper_mark_eV": -1.0}}, "states_at_the_fermi_level_per_eV_per_atom": 0.44, "mean_states_per_eV_per_atom_in_ranges_from_the_fermi_level": {"−1.5 to 0 eV": 1.09, "−0.3 to 0 eV": 0.65, "0 to 0.3 eV": 0.54, "0 to 1.5 eV": 1.02}, "shares_at_the_fermi_level_percent": {"Nb 4d": 52, "Co 3d": 32, "the rest": 17}, "states_at_the_fermi_level_per_eV_per_atom_of_its_element": {"Nb 4d": 0.45, "Co 3d": 0.28}}, "ground_state": {"method": "r²SCAN", "program": "our DFT code", "energy_above_hull_meV_per_atom": 70, "magnetic_order": "antiferromagnetic"}, "notes_on_the_results": {"notes": ["Within 1.5 eV of the Fermi level the density of states, per eV and atom and averaged over about 0.1 eV, is highest (1.85) at −1.35 eV. Within 1.5 eV of the Fermi level it is lowest (0.40) at +0.05 eV.", "The remaining notes are on the crystal's structure and ground state.", "The crystal lies 70 meV per atom above another structure of this formula, one built by analogy with a form of NbRh, in space group Pm-3m."]}, "run_times": {"this_property": ["Our DFT code, r²SCAN single point with density of states (8 atoms, 441 k-points, 2,496-point k-mesh for the density of states, spin-polarised): 1.7 min on 16 vCPUs (Intel Xeon)."]}}